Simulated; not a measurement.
{"formula": "FrGaS2", "space_group": "C2/c", "property": "electric field gradients and quadrupole couplings", "method": {"name": "r²SCAN+rVV10", "program": "dft", "known_error": "In our tests on 74 crystals, 83 quadrupole couplings of various elements lay typically 10% from the measured ones, and within 25% four times in five, though small ones can be far off."}, "notes": ["The gradients are for atoms at rest. Vzz is the tensor's principal value of largest size. A coupling is the size of eQVzz/h, for the isotope's tabulated quadrupole moment Q (Stone, IAEA, INDC(NDS)-0833, 2021).", "We haven't compared a gradient at Fr with measurement, so the known error doesn't cover it.", "The values leave out spin–orbit coupling.", "The remaining notes are on the crystal's structure and ground state.", "Nearly all the compounds of Fr from which the hull is built are copies of like elements' compounds, so a missing competing phase is likelier than usual.", "The gap in r²SCAN+rVV10 is typically 20 to 30% too narrow, by our tests."], "structure": {"cell": {"a": 7.41, "b": 12.411, "c": 5.924, "beta": 113.16}, "sites": [["Fr", "4e", 0, 0.1454, 0.25], ["Ga", "4e", 0, 0.5026, 0.25], ["S", "8f", 0.1798, 0.4003, 0.0926]], "relaxed_in": "r²SCAN+rVV10", "starting_structure": "a guess, made by putting other elements into another crystal's structure, with its cell estimated from like compounds, by learned potentials and a fit to DFT's volumes"}, "values": {"sites": {"Fr": {"Vzz_1e21_V_per_m2": 15.5, "asymmetry": 0.16}, "Ga": {"Vzz_1e21_V_per_m2": -1.63, "asymmetry": 0.02, "Vzz_axis": "along c", "isotope": "69Ga", "quadrupole_coupling_size_MHz": 6.75, "highest_NQR_line_MHz": 3.37}, "S": {"Vzz_1e21_V_per_m2": -9.74, "asymmetry": 0.41, "isotope": "33S", "quadrupole_coupling_size_MHz": 16.3, "highest_NQR_line_MHz": 8.4}}}, "ground_state": {"method": "r²SCAN+rVV10", "program": "dft", "energy_above_hull_meV_per_atom": 0, "magnetic_order": "none"}, "notes_on_the_results": {"notes": ["By Löwdin's projections, Ga's p orbital along the axis of Vzz holds 0.53 electrons, and the two across it 0.60 each on average. These counts move charge from anions to cations, so they compare only between sites with like neighbours, and to about 0.03 electron. In our tests an imbalance of under 0.2 electron followed the gradient poorly."]}, "run_times": {"this_property": ["r²SCAN+rVV10 single point with electric field gradients (8 atoms, 150 k-points): 41 s on 4 vCPUs (Intel Xeon).", "r²SCAN+rVV10 single point (8 atoms, 150 k-points): 68 s on 4 vCPUs (Intel Xeon).", "Together these used 7.3 vCPU-minutes."]}}